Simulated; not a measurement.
{"formula": "Ni2MnSe3", "space_group": "P2_1/m", "property": "orbital make-up of the electronic states", "method": {"name": "r²SCAN+rVV10, with Löwdin's projections of the states", "program": "our DFT code", "known_error": "In our tests on 61 crystals, our DFT code and VASP agreed within 0.05 eV on a centre and 1 point on a share nine times in ten, but another choice of orbitals often changes a share by 10 to 60% of itself, and typically moves a centre by 0.1 eV, or by 0.3 for an early metal's d and 0.7 for a metal's p."}, "notes": ["Our DFT code projects the states on free atoms' orbitals, made orthogonal by Löwdin's method, and our own script averages over energy, so counts and shares are approximate.", "A shell's centre is the mean energy of the middle 80% of its filled states, over all its element's atoms, and its marks are the means around their 10% and 90% points. Its count includes its share of the bonds, so a formally empty shell has one too.", "Energies are from the Fermi level, and states are counted down to −12 eV, or −17 for Se 4p. A shell may have gaps between its marks, so its centre is a mean and needn't be a level. Weight in a distant band can pull a mark far out, and the centre too.", "Densities of states are of both spins, and are converged to about 5%, except beside narrow peaks and in dips. Those at the Fermi level are averaged over about 0.1 eV, so beside a steep edge they take in its tail.", "The rest of the states lies in shells that aren't named, such as most elements' outer s, or in no orbital, as between the atoms. Most metals' empty p shells aren't projected on, so their neighbours' counts and shares take in part of that weight.", "These states are calculated without spin–orbit coupling, which would split Se 4p.", "The remaining notes are on the crystal's structure and ground state.", "Without a U, r²SCAN+rVV10 can turn an insulating sulfide or selenide with moments into a metal, as r²SCAN did GaV₄S₈ in our tests, though most such metals had no gap in HSE06 either.", "r²SCAN+rVV10 can give a metal moments that are too large, or that the real one lacks, and can choose the wrong order."], "values": {"filled_shells": {"Ni 3d": {"electrons_per_atom": 8.7, "centre_eV": -2.33, "lower_mark_eV": -4.4, "upper_mark_eV": -0.8}, "Mn 3d": {"electrons_per_atom": 5.5, "centre_eV": -3.2, "lower_mark_eV": -4.9, "upper_mark_eV": -1.2}, "Se 4p": {"electrons_per_atom": 4.6, "centre_eV": -3.82, "lower_mark_eV": -5.9, "upper_mark_eV": -1.0}}, "states_at_the_fermi_level_per_eV_per_atom": 0.53, "mean_states_per_eV_per_atom_in_ranges_from_the_fermi_level": {"−1.5 to 0 eV": 0.94, "−0.3 to 0 eV": 0.5, "0 to 0.3 eV": 0.57, "0 to 1.5 eV": 0.46}, "shares_at_the_fermi_level_percent": {"Ni 3d": 48, "Se 4p": 39, "Mn 3d": 8, "the rest": 5}, "states_at_the_fermi_level_per_eV_per_atom_of_its_element": {"Ni 3d": 0.76, "Mn 3d": 0.25, "Se 4p": 0.41}}, "structure": {"cell": {"a": 6.741, "b": 3.603, "c": 9.504, "beta": 101.11}, "sites": [["Ni", "2e", 0.0547, 0.25, 0.4223], ["Ni", "2e", 0.5964, 0.25, 0.0855], ["Mn", "2e", 0.2207, 0.25, 0.7012], ["Se", "2e", 0.5717, 0.25, 0.8338], ["Se", "2e", 0.7273, 0.25, 0.4986], ["Se", "2e", 0.9457, 0.25, 0.1735]], "relaxed_in": "r²SCAN+rVV10", "starting_structure": "a calculated one from the Open Quantum Materials Database"}, "ground_state": {"method": "r²SCAN+rVV10", "program": "our DFT code", "energy_above_hull_meV_per_atom": 110, "magnetic_order": "antiferromagnetic"}, "notes_on_the_results": {"notes": ["Within 1.5 eV of the Fermi level the density of states, per eV and atom and averaged over about 0.1 eV, is highest (1.47) at −1.35 eV. Within 1.5 eV of the Fermi level it is lowest (0.24) at +1.10 eV."]}, "run_times": {"this_property": ["Our DFT code, r²SCAN+rVV10 single point with density of states (24 atoms, 120 k-points, 756-point k-mesh for the density of states, spin-polarised): 15 min on 16 vCPUs (Intel Xeon)."]}}